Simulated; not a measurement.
{"formula": "MnAs", "space_group": "P6_3/mmc", "property": "cell", "units": {"volume": "Å³ per atom", "a": "Å", "c": "Å"}, "notes": ["A calculated cell leaves out zero-point and thermal expansion, unless its method names them.", "The starting structure is a measured one from the Crystallography Open Database, with 4 atoms in the primitive cell.", "It is sometimes given in P6₃mc, a subgroup of this structure's P6₃/mmc.", "The ground states with a U are in PBE+U (U = 3.9 eV on Mn).", "Each ground state has the lowest of a few collinear magnetic orders, which needn't be the real crystal's.", "A method without structure_from relaxed the crystal itself. Its time sums all of its runs on this crystal, with any search of magnetic orders. A method with structure_from starts from that ground state, whose runs its time leaves out, and so does one with relaxed_again_from, which then relaxes the crystal by its own method. Runs on elements and free atoms, which many crystals share, are mostly left out too. Machines differ, so like runs' times can differ severalfold. K-points are counted before symmetry."], "calculated": {"learned potentials": [{"method": "MACE-MPA-0 (a learned potential that was trained on PBE), at its own relaxed structure and not DFT's", "program": "UPET 0.3.1; MACE 0.3.16; ASE 3.30", "calculation": "a look by learned potentials", "values": {"volume": 16.49}, "vCPU_hours": 0.69, "longest_run": "The learned potentials MACE-MPA-0, PET-MAD, PET-OMat and PET-OMATPES, relaxation in each (24 atoms): 70 s on 4 vCPUs (Intel Xeon)", "time_is_shared_with": ["PET-OMATPES", "PET-OMat"]}, {"method": "PET-OMat (a learned potential that was trained on PBE), at its own relaxed structure and not DFT's", "program": "UPET 0.3.1; MACE 0.3.16; ASE 3.30", "calculation": "a look by learned potentials", "values": {"volume": 15.99}, "vCPU_hours": 0.69, "longest_run": "The learned potentials MACE-MPA-0, PET-MAD, PET-OMat and PET-OMATPES, relaxation in each (24 atoms): 70 s on 4 vCPUs (Intel Xeon)", "time_is_shared_with": ["PET-OMATPES", "MACE-MPA-0"]}, {"method": "PET-OMATPES (a learned potential that was trained on r²SCAN), at its own relaxed structure and not DFT's", "program": "UPET 0.3.1; MACE 0.3.16; ASE 3.30", "calculation": "a look by learned potentials", "values": {"volume": 17.37}, "vCPU_hours": 0.69, "longest_run": "The learned potentials MACE-MPA-0, PET-MAD, PET-OMat and PET-OMATPES, relaxation in each (24 atoms): 70 s on 4 vCPUs (Intel Xeon)", "time_is_shared_with": ["PET-OMat", "MACE-MPA-0"]}], "the local density approximation": [{"method": "LDA", "program": "our DFT code", "values": {"volume": 13.65, "a": 3.372, "c": 5.543}, "magnetic_order": "antiferromagnetic", "vCPU_hours": 0.9, "longest_run": "Our DFT code, LDA single point (8 atoms, 2,527 k-points, spin-polarised): 46 s on 4 vCPUs (AMD EPYC)"}], "GGAs": [{"method": "AM05", "program": "VASP 6.6.1", "values": {"volume": 14.59, "a": 3.568, "c": 5.294}, "magnetic_order": "antiferromagnetic"}, {"method": "BLYP", "program": "our DFT code", "values": {"volume": 17.45, "a": 3.785, "c": 5.625}, "magnetic_order": "ferromagnetic", "vCPU_hours": 0.61, "longest_run": "Our DFT code, BLYP single point (8 atoms, 1,800 k-points, spin-polarised): 72 s on 4 vCPUs (AMD EPYC)"}, {"method": "PBE", "program": "VASP 6.6.1", "values": {"volume": 16.02, "a": 3.667, "c": 5.502}, "magnetic_order": "ferromagnetic, undecided"}, {"method": "PBE", "program": "our DFT code", "values": {"volume": 15.95, "a": 3.66, "c": 5.5}, "magnetic_order": "ferromagnetic, undecided", "vCPU_hours": 0.64, "longest_run": "Our DFT code, PBE single point (8 atoms, 1,944 k-points, spin-polarised): 60 s on 4 vCPUs (AMD EPYC)"}, {"method": "PBEsol", "program": "our DFT code", "values": {"volume": 14.72, "a": 3.589, "c": 5.278}, "magnetic_order": "antiferromagnetic", "vCPU_hours": 0.71, "longest_run": "Our DFT code, PBEsol single point (8 atoms, 300 k-points, spin-polarised, light settings): 20 s on 4 vCPUs (AMD EPYC)"}, {"method": "PBEsol", "program": "VASP 6.6.1", "values": {"volume": 14.74, "a": 3.589, "c": 5.287}, "magnetic_order": "antiferromagnetic"}, {"method": "revPBE", "program": "our DFT code", "values": {"volume": 16.74, "a": 3.73, "c": 5.559}, "magnetic_order": "ferromagnetic", "vCPU_hours": 0.6, "longest_run": "Our DFT code, revPBE single point (8 atoms, 1,944 k-points, spin-polarised): 66 s on 4 vCPUs (AMD EPYC)"}, {"method": "RPBE", "program": "our DFT code", "values": {"volume": 17.0, "a": 3.749, "c": 5.584}, "magnetic_order": "ferromagnetic", "vCPU_hours": 0.82, "longest_run": "Our DFT code, RPBE relaxation (8 atoms, 400 k-points, spin-polarised, 7 steps): 63 s on 4 vCPUs (AMD EPYC)"}], "GGAs with dispersion forces": [{"method": "BEEF-vdW", "program": "VASP 6.6.1", "values": {"volume": 17.06, "a": 3.755, "c": 5.588}, "magnetic_order": "ferromagnetic"}, {"method": "optB86b-vdW", "program": "VASP 6.6.1", "values": {"volume": 15.44, "a": 3.611, "c": 5.468}, "magnetic_order": "ferromagnetic, undecided"}, {"method": "optB88-vdW", "program": "VASP 6.6.1", "values": {"volume": 15.99, "a": 3.661, "c": 5.51}, "magnetic_order": "ferromagnetic, undecided"}, {"method": "PBE+D3", "program": "our DFT code", "values": {"volume": 14.98, "a": 3.609, "c": 5.312}, "magnetic_order": "antiferromagnetic", "vCPU_hours": 0.57, "longest_run": "Our DFT code, PBE+D3 single point (8 atoms, 2,166 k-points, spin-polarised): 28 s on 4 vCPUs (AMD EPYC)"}, {"method": "rev-vdW-DF2", "program": "VASP 6.6.1", "values": {"volume": 15.49, "a": 3.616, "c": 5.472}, "magnetic_order": "ferromagnetic, undecided"}, {"method": "revPBE+D3", "program": "our DFT code", "values": {"volume": 14.79, "a": 3.59, "c": 5.3}, "magnetic_order": "antiferromagnetic", "vCPU_hours": 0.7, "longest_run": "Our DFT code, revPBE+D3 single point (8 atoms, 2,166 k-points, spin-polarised): 42 s on 4 vCPUs (AMD EPYC)"}, {"method": "rVV10", "program": "VASP 6.6.1", "values": {"volume": 16.38, "a": 3.701, "c": 5.523}, "magnetic_order": "ferromagnetic, undecided"}, {"method": "vdW-DF-cx", "program": "VASP 6.6.1", "values": {"volume": 14.95, "a": 3.6, "c": 5.326}, "magnetic_order": "antiferromagnetic, undecided"}, {"method": "vdW-DF2", "program": "VASP 6.6.1", "values": {"volume": 18.36, "a": 3.855, "c": 5.706}, "magnetic_order": "ferromagnetic"}, {"method": "vdW-DF3-opt2", "program": "VASP 6.6.1", "values": {"volume": 15.22, "a": 3.621, "c": 5.362}, "magnetic_order": "antiferromagnetic, undecided"}], "meta-GGAs": [{"method": "LAK", "program": "VASP 6.6.1", "values": {"volume": 18.73, "a": 3.834, "c": 5.888}, "magnetic_order": "ferromagnetic"}, {"method": "MS2", "program": "VASP 6.6.1", "notes": ["In our tests on magnetic metals, MS2's runs in VASP on one structure settled in states up to 0.17 eV per atom apart."], "values": {"volume": 16.1, "a": 3.685, "c": 5.476}, "magnetic_order": "ferromagnetic"}, {"method": "OFR2", "program": "VASP 6.6.1", "values": {"volume": 15.8, "a": 3.663, "c": 5.439}, "magnetic_order": "ferromagnetic, undecided"}, {"method": "revTPSS", "program": "VASP 6.6.1", "values": {"volume": 15.4, "a": 3.608, "c": 5.465}, "magnetic_order": "ferromagnetic, undecided"}, {"method": "r²SCAN", "program": "our DFT code", "values": {"volume": 17.36, "a": 3.748, "c": 5.707}, "magnetic_order": "ferromagnetic", "vCPU_hours": 0.6, "longest_run": "Our DFT code, r²SCAN single point (8 atoms, 845 k-points, spin-polarised): 21 s on 4 vCPUs (AMD EPYC)"}, {"method": "r²SCAN", "program": "VASP 6.6.1", "values": {"volume": 17.38, "a": 3.749, "c": 5.711}, "magnetic_order": "ferromagnetic"}, {"method": "r²SCAN", "program": "ABINIT 10.8.3", "values": {"volume": 17.4, "a": 3.751, "c": 5.71}, "magnetic_order": "ferromagnetic"}, {"method": "r²SCAN+D3", "program": "our DFT code", "values": {"volume": 16.98, "a": 3.724, "c": 5.656}, "magnetic_order": "ferromagnetic", "vCPU_hours": 0.55, "longest_run": "Our DFT code, r²SCAN+D3 single point (8 atoms, 980 k-points, spin-polarised): 43 s on 4 vCPUs (AMD EPYC)"}, {"method": "r²SCAN+D4", "program": "our DFT code", "values": {"volume": 17.1, "a": 3.731, "c": 5.673}, "magnetic_order": "ferromagnetic", "vCPU_hours": 0.56, "longest_run": "Our DFT code, r²SCAN+D4 single point (8 atoms, 980 k-points, spin-polarised): 42 s on 4 vCPUs (AMD EPYC)"}, {"method": "r²SCAN+rVV10", "program": "our DFT code", "values": {"volume": 17.08, "a": 3.73, "c": 5.67}, "magnetic_order": "ferromagnetic", "vCPU_hours": 0.57, "longest_run": "Our DFT code, r²SCAN+rVV10 relaxation (8 atoms, 280 k-points, spin-polarised, 5 steps): 20 s on 16 vCPUs (AMD EPYC)"}, {"method": "SCAN", "program": "VASP 6.6.1", "values": {"volume": 17.03, "a": 3.736, "c": 5.634}, "magnetic_order": "ferromagnetic"}], "functionals with a Hubbard U": [{"method": "PBE+U", "program": "our DFT code", "values": {"volume": 19.7, "a": 3.871, "c": 6.071}, "magnetic_order": "ferromagnetic", "vCPU_hours": 0.67, "longest_run": "Our DFT code, PBE+U single point (8 atoms, 540 k-points, spin-polarised): 50 s on 4 vCPUs (AMD EPYC)"}], "hybrid functionals": [{"method": "B3LYP", "program": "our DFT code", "values": {"volume": 19.39, "a": 3.862, "c": 6.006}, "magnetic_order": "ferromagnetic", "vCPU_hours": 15, "longest_run": "Our DFT code, B3LYP relaxation (8 atoms, 300 k-points, spin-polarised, 5 steps): 26 min on 16 vCPUs (AMD EPYC)"}, {"method": "HSE06", "program": "our DFT code", "values": {"volume": 18.67, "a": 3.807, "c": 5.949}, "magnetic_order": "ferromagnetic", "vCPU_hours": 11, "longest_run": "Our DFT code, HSE06 relaxation (8 atoms, 300 k-points, spin-polarised, 4 steps): 19 min on 16 vCPUs (Intel Xeon)"}, {"method": "HSE06+D3", "program": "our DFT code", "values": {"volume": 17.79, "a": 3.748, "c": 5.85}, "magnetic_order": "ferromagnetic", "vCPU_hours": 12, "longest_run": "Our DFT code, HSE06+D3 relaxation (8 atoms, 300 k-points, spin-polarised, 4 steps): 16 min on 16 vCPUs (AMD EPYC)"}, {"method": "HSEsol", "program": "our DFT code", "values": {"volume": 17.97, "a": 3.764, "c": 5.86}, "magnetic_order": "ferromagnetic", "vCPU_hours": 11, "longest_run": "Our DFT code, HSEsol relaxation (8 atoms, 300 k-points, spin-polarised, 4 steps): 13 min on 16 vCPUs (AMD EPYC)"}, {"method": "PBE0", "program": "our DFT code", "values": {"volume": 18.66, "a": 3.811, "c": 5.936}, "magnetic_order": "ferromagnetic", "vCPU_hours": 16, "longest_run": "Our DFT code, PBE0 relaxation (8 atoms, 300 k-points, spin-polarised, 4 steps): 17 min on 16 vCPUs (AMD EPYC)"}, {"method": "r²SCAN0", "program": "our DFT code", "values": {"volume": 18.84, "a": 3.815, "c": 5.978}, "magnetic_order": "ferromagnetic", "vCPU_hours": 26, "longest_run": "Our DFT code, r²SCAN0 relaxation (8 atoms, 300 k-points, spin-polarised, 7 steps): 50 min on 16 vCPUs (AMD EPYC)"}, {"method": "r²SCANh", "program": "our DFT code", "values": {"volume": 18.36, "a": 3.785, "c": 5.921}, "magnetic_order": "ferromagnetic", "vCPU_hours": 14, "longest_run": "Our DFT code, r²SCANh relaxation (8 atoms, 300 k-points, spin-polarised, 4 steps): 24 min on 16 vCPUs (AMD EPYC)"}]}, "without_a_value": [{"methods": ["r²SCAN-L in VASP"], "why": "Our set-up doesn't run it."}]}